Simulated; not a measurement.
{"formula": "MgRu6Si5", "space_group": "Immm", "property": "optical response and colour of a metal", "method": {"name": "r²SCAN", "program": "dft", "known_error": "In our tests on 21 metals, its reflectance near 633 nm missed the measured one by 4 percentage points in the median, but by 19 to 28 in copper, TiN and AuAl₂, and in an earlier test by 38 in VN."}, "notes": ["The spectrum is that of independent particles, without local fields or spin–orbit coupling. The free electrons' damping isn't calculated, but taken as 0.1 eV. The transitions between bands are smeared by 0.1 eV, and their lifetimes, which would smooth peaks and dips, are left out.", "A reflectance is a flat surface's at normal incidence, and the colour is that of its mirror reflection in daylight. They and ε are means over polarisations. The film is free-standing and has that mean ε, and the sunlight is AM1.5G. The sphere is far smaller than the wavelength, and a value for a range is a mean over photon energy.", "The lowest plasmon is taken as the first energy at which ε₁ rises through zero with an ε₂ under 2, or under 5 if that zero is sharp. The strongest peak of energy loss can lie far higher."], "values": {"unscreened_plasma_energy_of_free_electrons_eV": 5.58, "least_unscreened_plasma_energy_over_polarisations_eV": 5.08, "polarisation_of_plasmon_and_onset": "along a", "lowest_plasmon_eV": 1.48, "interband_onset_eV": null, "width_of_clear_window_above_plasmon_eV": 0.0, "reflectance_percent": {"450 nm": 42, "550 nm": 38, "633 nm": 32, "650 nm": 31}, "permittivity_at_633_nm": {"ε1": 9.3, "ε2": 7.0}, "interband_ε2": {"0.5 eV": 34, "0.75 eV": 9.1, "1 eV": 4.2, "1.25 eV": 2.6, "1.5 eV": 3.1, "2 eV": 7.1, "3 eV": 16, "5 eV": 8.2}, "colour_CIELAB": {"L*": 67, "a*": -3, "b*": -5, "C*": 6}, "sunlight_absorbed_by_an_opaque_piece_percent": 49, "daylight_through_a_10_nm_film_percent": 38, "width_of_hyperbolic_range_eV": 0.0, "absorption_of_a_small_sphere_in_water_um2_per_um3": {"400 to 700 nm": 9.0, "700 to 1350 nm": 13}, "mean_interband_ε2_from_800_to_2500_nm": 7.5}, "structure": {"cell": {"a": 4.142, "b": 5.873, "c": 12.381}, "sites": [["Mg", "2a", 0, 0, 0], ["Ru", "4h", 0, 0.2363, 0.5], ["Ru", "8l", 0, 0.2584, 0.1723], ["Si", "2d", 0.5, 0, 0.5], ["Si", "4i", 0, 0, 0.3319], ["Si", "4j", 0.5, 0, 0.161]], "relaxed_in": "r²SCAN", "starting_structure": "a calculated one from the Alexandria database"}, "ground_state": {"method": "r²SCAN", "program": "dft", "energy_above_hull_meV_per_atom": 0, "magnetic_order": "none"}, "notes_on_the_results": {"notes": ["The free electrons' plasma energy is 5.58 eV (5.8 along a, 5.8 along b and 5.1 along c). The plasmon is given for light polarised along a, where the crystal conducts best. With the transitions between bands, the lowest plasmon lies at 1.48 eV, where that polarisation's ε₁ rises through zero and ε₂, with the free electrons' part, is 4.2. With such a loss a zero counts only if its width is under a fifth of its energy, and this one's width is 0.28 eV, which depends on the assumed damping. By axis, the lowest plasmons are: 1.48 eV along a, 1.47 eV along b and 1.51 eV along c.", "Up to 8 eV, the mean ε₂ of the transitions between bands has a local peak of 18 at 3.2 eV. For light polarised along a, the ε₂ of the transitions between bands is already over 1 at 0.3 eV, the lowest energy that is looked at, so no onset is given. It is over 1 at the plasmon, so no clear window, in which it would stay under 1, opens there.", "Between 0.5 and 5 eV, a small sphere of it in water absorbs with its most prominent peak at 1.39 eV, where its cross-section for each volume is 38 μm² per μm³ and ε is −2.9 + 3.7i for the polarisation that absorbs most. By 5 eV that cross-section has risen further, to 51. The sphere's plasmon needs ε₁ near −3.5 and a small ε₂.", "From 4.58 eV to 5.09 eV, ε₁ is negative for one polarisation and positive for another. But to count as hyperbolic it has to be larger in size than ε₂ in both, and no such range is 0.05 eV wide. Within that stretch it comes nearest at 4.76 eV, where ε is 1.5 + 10i along a, −0.20 + 9.7i along b and −1.1 + 10i along c."]}, "run_times": {"this_property": ["r²SCAN single point with independent-particle optics (12 atoms, 432 k-points, 143 bands, k·p interpolation between the k-points): 2.9 min on 4 vCPUs (AMD EPYC)."]}}